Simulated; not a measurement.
{"formula": "Y2CoNi", "space_group": "P2_1/m", "property": "magnetic ordering temperature, exchange couplings and magnons", "method": {"name": "r²SCAN linear response, with a classical Monte Carlo", "program": "The DFT code and UppASD 6.0.2"}, "notes": ["The spins are turned slightly, with all the electrons free to relax, and the energy is mapped on E = −Σ J e·e over pairs of unit vectors, so a positive J favours parallel spins.", "The model leaves out anisotropy, which can hold a collinear order against a small gain.", "The Curie–Weiss temperature is much rougher than an ordering temperature, and can have the wrong sign where couplings compete.", "A coupling's neighbours are the number of such pairs that an atom of its first site has, on average.", "An element's sites are numbered as they come in the structure.", "The remaining notes are on the crystal's structure and ground state.", "r²SCAN puts the magnetic metals Cr, Fe and Co too low in energy beside many of their compounds, so one that has been made can seem unstable, most of all where that element is among its competing phases.", "A non-collinear magnetic order, of which none was calculated, may be lower.", "r²SCAN can give a metal moments that are too large, or that the real one lacks, and can choose the wrong order."], "caution": "Some of these results are doubtful; see the notes after them.", "structure": {"cell": {"a": 5.769, "b": 3.822, "c": 7.902, "beta": 110.36}, "sites": [["Y", "2e", 0.2147, 0.25, 0.4294], ["Y", "2e", 0.2178, 0.25, 0.9285], ["Co", "2e", 0.6293, 0.25, 0.2812], ["Ni", "2e", 0.6272, 0.25, 0.7836]], "relaxed_in": "r²SCAN", "starting_structure": "a calculated one from the Alexandria database"}, "values": {"neel_temperature_K": null, "mean_field_temperature_K": null, "curie_weiss_temperature_K": -22, "model_keeps_the_order": false, "magnon_bandwidth_meV": null, "mean_spins_by_hirshfeld_partitioning_μB": {"Co": 1.2}, "chief_couplings": [{"pair": "Co–Co", "distance_Å": 3.82, "neighbours": 2, "spins": "parallel", "J_meV": 28.7}, {"pair": "Co–Co", "distance_Å": 4.58, "neighbours": 2, "spins": "opposed", "J_meV": -6.4}, {"pair": "Co–Co", "distance_Å": 4.63, "neighbours": 2, "spins": "opposed", "J_meV": -6.7}, {"pair": "Co–Co", "distance_Å": 4.86, "neighbours": 2, "spins": "opposed", "J_meV": -7.2}, {"pair": "Co–Co", "distance_Å": 5.77, "neighbours": 2, "spins": "parallel", "J_meV": -4.1}, {"pair": "Co–Co", "distance_Å": 7.64, "neighbours": 2, "spins": "parallel", "J_meV": 4.7}]}, "ground_state": {"method": "r²SCAN", "program": "dft", "energy_above_hull_meV_per_atom": 51, "magnetic_order": "antiferromagnetic"}, "notes_on_the_results": {"notes": ["In this calculation it is a metal. The moments on Y2 (0.18 μB) and Ni (0.20 μB) count as induced, and not as spins. Induced moments are by Hirshfeld's partitioning. The spins of Co are given the atoms' own moments, by Hirshfeld's partitioning, since the DFT code's figure for the moment that turns with each is much smaller, or of the other sign. The magnons depend on that choice, and are rough.", "All of one atom's couplings add up to: Co +111 meV. In such a sum each counts as positive where it favours this order. The model fades them out between 12 and 24 Å, and each sum is of the faded ones, though the chief couplings are given whole. In the model, parallel spins lie 59 meV per spin above this order, with the structure held.", "Cooled in UppASD, the model ends in a spiral or canted state, 1.4 meV per spin below this order. That gain is 2.4% of the cooled state's energy. In that state the Co–Co pairs at 4.86 Å that are opposed in this order have a mean cosine of −0.70, and the Co–Co pairs at 5.77 Å that are parallel in this order have a mean cosine of 0.00.", "In a classical Monte Carlo (UppASD) the cooled state orders at 285 K, against 441 K in mean field. Since that state isn't the collinear order that was calculated, neither of its temperatures is given as a value. Couplings from small turns may not hold so far from the calculated order, so they suggest only that turning some spins would lower it.", "The response is on a k-mesh of 588 points, with a smearing of 0.1 eV.", "A metal's distant couplings converge slowly. In our test on 142 metals of up to 16 atoms, by the force theorem, a k-mesh 1.5 times as fine, with the couplings faded out by 36 Å, changed the mean-field temperature by a median 1%. It changed those stiffnesses and magnon speeds that we would give as values by a median 3%, and one in ten by over 14%, and it reversed the order's stability against small turns in 9 of the metals."]}, "run_times": {"this_property": ["r²SCAN single point (8 atoms, 96 k-points, spin-polarised, light settings): 28 s on 4 vCPUs (Intel Xeon).", "r²SCAN single point with exchange couplings (8 atoms, 588 k-points, spin-polarised): 20 min on 16 vCPUs (Intel Xeon).", "UppASD, classical Heisenberg Monte Carlo temperature scan with the model's ground state (2 spins and 698 couplings per cell, supercells of some thousands of spins): 6.8 min on 2 vCPUs (AMD EPYC).", "Together these used 5.6 vCPU-hours."]}}